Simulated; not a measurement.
{"formula": "TiMn2", "space_group": "P6_3/mmc", "property": "relaxed structure and ground state", "method": {"name": "revPBE", "program": "dft", "in_general": "The crystal is relaxed with density functional theory in a plane-wave PAW code, using revPBE, a GGA functional, with spin. DFT starts from a learned potential's guess (PET-MAD or PET-OMat) where that lies near the starting structure, and from the starting structure too where the guess goes far. A few collinear magnetic orders are tried wherever a moment survives, and the relaxation keeps the starting symmetry unless such an order lowers it. All this is at 0 K, for perfectly ordered crystals, without zero-point energy, spin–orbit coupling, a Hubbard U or long-range dispersion forces."}, "values": {"volume_Å3_per_atom": 12.87, "density_g_per_cm3": 6.78, "formation_energy_eV_per_atom": -0.253, "band_gap_eV": 0.0, "magnetic_order": "ferromagnetic", "net_spin_moment_μB_per_formula_unit": 0.76, "largest_atomic_spin_moment_μB": 0.8}, "structure": {"cell": {"a": 4.759, "c": 7.875}, "sites": [["Ti", "4f", "1/3", "2/3", 0.0633], ["Mn", "2a", 0, 0, 0], ["Mn", "6h", 0.8277, 0.6554, 0.25]], "relaxed_in": "revPBE", "starting_structure": "a measured one from the Crystallography Open Database", "before_relaxation": {"space_group": "P6_3/mmc", "cell": {"a": 4.833, "c": 7.938}, "sites": [["Ti", "4f", "1/3", "2/3", 0.064], ["Mn", "2a", 0, 0, 0], ["Mn", "6h", 0.8279, 0.6558, 0.25]]}}, "measured": ["Measured at an unlisted temperature: a = 4.833 Å and c = 7.938 Å (Portugaliae physica 17, 173, 1986; COD 1523418). The relaxed volume is 3.8% smaller. In the measured cell, the relaxed fractional coordinates put every atom within 0.01 Å of its measured place."], "notes_on_the_results": {"notes": ["Relaxed TiMn₂: space group P6_3/mmc, 12 atoms in the primitive cell, 12.87 Å³ per atom, 6.78 g/cm³", "Neighbours: Ti has 12 Mn (3 at 2.79 and 9 at 2.80 Å) and 4 Ti (3 at 2.92 and 1 at 2.94 Å). Mn1 has 6 Mn at 2.43 Å and 6 Ti at 2.79 Å [icosahedron]. Mn2 has 6 Mn (2 at 2.30, 2 at 2.43 and 2 at 2.46 Å) and 6 Ti at 2.80 Å [icosahedron].", "Formation energy: −0.253 eV per atom, from hcp Ti (space group P6_3/mmc) and α-Mn (space group I-43m, taken as ferrimagnetic, unlike the real metal).", "Magnetism: undecided, since the lowest states are too close to rank with confidence. One has opposed spins and no net moment, and the results here are for another, which is ferromagnetic, with a net moment of 0.76 μB per formula unit (μ₀M = 0.228 T). The moments within atomic spheres, whose radii are about 0.4 of each atom's shortest bond and so grow with it, are Ti −0.11, Mn1 0.80, Mn2 0.32 μB. DFT often gives a metal weak moments that the real one lacks, so these may not be real.", "This is the lowest state found from 30 collinear starts. On the structure relaxed from parallel spins, rougher runs with fewer k-points give the states these energies in meV per magnetic atom, by the share of Mn1–Mn1 pairs that are opposed: parallel, 0; all at 3.94 Å and 2/3 at 4.76 Å (0.9 μB on only 1/4 of the Mn), +1.6; all at 3.94 Å and none at 4.76 Å (0.2 μB on only 1/4 of the Mn), +5.5; no moments, +5.7. With each relaxed and with the full k-points, the best other state lies 1.5 meV per magnetic atom higher. The atoms that count as magnetic here are 1/4 of the Mn.", "Band gap (revPBE): none, so it is a metal. The density of states at the Fermi level, averaged over about 0.1 eV, is 1.42 per eV per atom. Its spin polarisation is 13%, in favour of the majority spin."]}, "run_times": {"this_calculation": ["The learned potential PET-OMat, first guess at the structure, which DFT may not use (12 atoms): 8 s on 4 vCPUs (Intel Xeon).", "revPBE single point, 11 runs (12 atoms): from 8 s (320 k-points, light settings) to 48 s (245 k-points, spin-polarised, light settings) on 4 vCPUs, summing to 4.5 min.", "revPBE single point, 6 runs (spin-polarised): from 15 s (24 atoms, 160 k-points, light settings) to 71 s (12 atoms, 320 k-points, light settings) on 16 vCPUs, summing to 4.0 min.", "revPBE relaxation, 5 runs: from 7 s (12 atoms, 756 k-points, 6 steps) to 1.7 min (24 atoms, 128 k-points, spin-polarised, 9 steps) on 16 vCPUs, summing to 3.1 min.", "revPBE single point, 12 runs (12 atoms, spin-polarised, light settings): from 32 s (245 k-points) to 9.8 min (320 k-points) on 4 vCPUs (Intel Xeon), summing to 49 min.", "revPBE single point, 17 runs (spin-polarised, light settings): from 38 s (12 atoms, 320 k-points) to 7.5 min (24 atoms, 120 k-points) on 16 vCPUs, summing to 47 min.", "revPBE relaxation, with its SCF unconverged (24 atoms, 128 k-points, spin-polarised, 3 steps): 5.8 min on 16 vCPUs (AMD EPYC).", "revPBE relaxation (24 atoms, 128 k-points, spin-polarised, 10 steps): 42 min on 32 vCPUs (Intel Xeon).", "revPBE single point with band energies (12 atoms, 756 k-points, bands at 138 k-points, spin-polarised): 36 s on 16 vCPUs (Intel Xeon).", "Together these used 42 vCPU-hours."]}}